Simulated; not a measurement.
{"material": "amorphous SiO₂ on Si", "family": "amorphous insulators on silicon, germanium and other cubic channels", "design": {"channel": "Si", "host": "Si", "guest": "Si", "share": 0.5, "nitrogen": 0}, "what": "one periodic stack of amorphous SiO₂ and Si(001), with two interfaces", "formula": "O102Si131", "method": "A stack is periodic, with two abrupt interfaces on Si(001), and has no native oxide, interlayer, hydrogen or fixed charge. The insulator has just enough extra anions to take the electrons of the faces' cut bonds. The insulator was melted and quenched between the faces by the learned potential PET-MAD, with every mass set to 25 u, under restraints that keep the channel whole, its back bonds free of anions, the anions apart and the film unpolarised. Then r²SCAN relaxed it for up to about eight steps at one k-point, with the channel's inner planes held, and lined up the two sides by the potentials at their atoms. The insulator's edges are medians over 6 cells of the glass alone, which PET-MAD quenched and r²SCAN relaxed. They are from PBE0 with 1/ε∞ of exact exchange, in one snapshot of PET-MAD's zero-point and 300 K vibrations. The channel's edges are HSE06's at r²SCAN's lattice, with the valence edge raised as spin–orbit coupling raises r²SCAN's. The code is our DFT code, but for the channel's lattice and spin–orbit shift and the glass's ε∞, which are VASP's.", "check_against_measurements": {"summary": "This method failed its check, against internal photoemission from one group on 12 channels and photoemission from seven groups on silicon. Between channels, a change in the insulator's conduction edge over the channel's valence edge was 0.68 eV off (root mean square), where 0.5 was allowed and predicting no change gives 0.70. A change of insulator was 0.69 eV off for electrons, against 0.64, and 0.87 for holes, against 0.92. Without silica, both were about twice as far off as predicting no change. Against internal photoemission, the conduction edges of insulators other than silica lay 0.5 eV too low on silicon, on average, and 0.5 eV too high on germanium. Barriers for holes were 0.7 eV too high on average, and Al₂O₃'s and HfO₂'s on silicon 0.9 to 2.3 eV too high. Nine of the alloy channels weren't compared, SiGe among them. The channel's gap, which the barrier for electrons subtracts, is unchecked, as are the density, the permittivity and the bonds.", "properties": {}}, "caveats": ["The potential feels no long-range field, and it sets where the ions near the interface end up, and so the interface's dipole. Melting eight pairs again in r²SCAN moved their mean barriers by up to 0.7 eV, and the standard errors leave that out.", "A stack has a gap if r²SCAN gives it over 0.3 eV at its one k-point. The others are averaged in, and the mean is unsound if they are the majority.", "By our own rule, a cell is partly crystallised if its cations' strongest Bragg peak is over half a perfect crystal's. Glassy ones have 0.15 to 0.4 of it, and some lie between.", "The hybrid's gaps of these glasses can miss those of real films by about 2 eV either way. Silica's is 9.9 eV against a measured 8.9 (Afanas'ev and Stesmans, 2000)."], "against_photoemission": "In this design's mean, the insulator's conduction edge over the channel's valence edge is within 0.1 eV of the median of 3 series of measurements (whose values span 0.2 eV), and the barrier for holes is 1.02 eV above the median of 5 series of measurements (whose values span 0.5 eV).", "this_stack": {"electron_barrier_ev": 3.165, "hole_barrier_ev": null, "r2scan_gap_at_one_k_point_ev": 0.447}, "mean_of_all_stacks": {"electron_barrier_ev": 3.196, "hole_barrier_ev": null, "percent_with_a_gap": 100.0}, "partly_crystallised": false, "strongest_bragg_peak_of_the_cations": 0.183, "mean_atom_of_the_channel_faces": {"bonds_to_insulator_anions": 2.0, "bonds_to_insulator_cations": 0.0, "bonds_along_the_face": 0.0, "share_with_under_four_bonds": 0.062}, "largest_force_left_ev_angstrom": 0.096, "quench_ps": 13.8, "structure_from_learned_potential": {"lattice_angstrom": [[10.88, 0.0, 0.0], [0.0, 10.88, 0.0], [0.0, 0.0, 32.917]], "sites_fractional": [["Si", 0.0324, 0.0082, 0.4161], ["Si", 0.2246, 0.2338, 0.4158], ["Si", 0.0427, 0.5562, 0.4052], ["Si", 0.2877, 0.6969, 0.4247], ["Si", 0.4371, 0.9511, 0.4198], ["Si", 0.7327, 0.2009, 0.4217], ["Si", 0.5332, 0.5019, 0.4079], ["Si", 0.7241, 0.7234, 0.4031], ["Si", 0.1232, 0.3776, 0.3739], ["Si", 0.3695, 0.1194, 0.377], ["Si", 0.1176, 0.882, 0.3675], ["Si", 0.3839, 0.607, 0.3696], ["Si", 0.6337, 0.3457, 0.375], ["Si", 0.8724, 0.1041, 0.3763], ["Si", 0.6048, 0.8761, 0.3747], ["Si", 0.8762, 0.6238, 0.367], ["Si", 0.9916, 0.2467, 0.3337], ["Si", 0.2512, 0.0022, 0.3305], ["Si", 0.0005, 0.752, 0.3283], ["Si", 0.2474, 0.4951, 0.3301], ["Si", 0.4961, 0.2415, 0.3327], ["Si", 0.743, 0.9936, 0.3324], ["Si", 0.4959, 0.7478, 0.3301], ["Si", 0.7479, 0.486, 0.3313], ["Si", 0.125, 0.125, 0.2892], ["Si", 0.375, 0.375, 0.2892], ["Si", 0.125, 0.625, 0.2892], ["Si", 0.375, 0.875, 0.2892], ["Si", 0.625, 0.125, 0.2892], ["Si", 0.875, 0.375, 0.2892], ["Si", 0.625, 0.625, 0.2892], ["Si", 0.875, 0.875, 0.2892], ["Si", 0.0, 0.0, 0.2479], ["Si", 0.25, 0.25, 0.2479], ["Si", 0.0, 0.5, 0.2479], ["Si", 0.25, 0.75, 0.2479], ["Si", 0.5, 0.0, 0.2479], ["Si", 0.75, 0.25, 0.2479], ["Si", 0.5, 0.5, 0.2479], ["Si", 0.75, 0.75, 0.2479], ["Si", 0.125, 0.375, 0.2066], ["Si", 0.375, 0.125, 0.2066], ["Si", 0.125, 0.875, 0.2066], ["Si", 0.375, 0.625, 0.2066], ["Si", 0.625, 0.375, 0.2066], ["Si", 0.875, 0.125, 0.2066], ["Si", 0.625, 0.875, 0.2066], ["Si", 0.875, 0.625, 0.2066], ["Si", 0.0, 0.25, 0.1653], ["Si", 0.25, 0.0, 0.1653], ["Si", 0.0, 0.75, 0.1653], ["Si", 0.25, 0.5, 0.1653], ["Si", 0.5, 0.25, 0.1653], ["Si", 0.75, 0.0, 0.1653], ["Si", 0.5, 0.75, 0.1653], ["Si", 0.75, 0.5, 0.1653], ["Si", 0.125, 0.125, 0.1239], ["Si", 0.375, 0.375, 0.1239], ["Si", 0.125, 0.625, 0.1239], ["Si", 0.375, 0.875, 0.1239], ["Si", 0.625, 0.125, 0.1239], ["Si", 0.875, 0.375, 0.1239], ["Si", 0.625, 0.625, 0.1239], ["Si", 0.875, 0.875, 0.1239], ["Si", 0.996, 0.0008, 0.0815], ["Si", 0.2505, 0.2522, 0.082], ["Si", 0.9984, 0.4954, 0.0789], ["Si", 0.2476, 0.7512, 0.0864], ["Si", 0.4988, 0.0045, 0.0853], ["Si", 0.7536, 0.2559, 0.0781], ["Si", 0.5003, 0.4985, 0.0826], ["Si", 0.7507, 0.7563, 0.0828], ["Si", 0.1323, 0.3658, 0.0354], ["Si", 0.3814, 0.1273, 0.0431], ["Si", 0.129, 0.8716, 0.0446], ["Si", 0.3699, 0.6304, 0.0463], ["Si", 0.6228, 0.388, 0.0358], ["Si", 0.8849, 0.126, 0.035], ["Si", 0.6243, 0.8898, 0.0439], ["Si", 0.8734, 0.6365, 0.0396], ["Si", 0.0535, 0.2006, 0.9918], ["Si", 0.2641, 0.9882, 0.0063], ["Si", 0.0396, 0.7269, 0.0015], ["Si", 0.2468, 0.5213, 0.0009], ["Si", 0.5149, 0.2303, 0.9984], ["Si", 0.7236, 0.027, 0.9988], ["Si", 0.4783, 0.7758, 0.0096], ["Si", 0.6985, 0.5737, 0.0015], ["O", 0.5552, 0.5974, 0.7233], ["Si", 0.9234, 0.3847, 0.7339], ["Si", 0.0658, 0.5447, 0.8738], ["O", 0.5757, 0.4421, 0.9382], ["Si", 0.0585, 0.5815, 0.5157], ["Si", 0.6758, 0.2332, 0.7099], ["Si", 0.3733, 0.005, 0.8191], ["O", 0.0014, 0.4995, 0.5521], ["O", 0.2119, 0.5676, 0.8785], ["O", 0.1747, 0.1773, 0.61], ["O", 0.9959, 0.2625, 0.9503], ["O", 0.1093, 0.8071, 0.8831], ["Si", 0.4717, 0.3194, 0.5373], ["O", 0.5867, 0.651, 0.5865], ["O", 0.0309, 0.9299, 0.546], ["O", 0.8185, 0.3309, 0.5264], ["Si", 0.5497, 0.0963, 0.4901], ["O", 0.2091, 0.5082, 0.6681], ["Si", 0.7083, 0.4842, 0.9204], ["O", 0.0121, 0.8027, 0.9598], ["O", 0.3942, 0.4193, 0.888], ["Si", 0.5914, 0.6947, 0.882], ["Si", 0.0992, 0.1664, 0.7316], ["Si", 0.427, 0.5504, 0.4899], ["O", 0.5776, 0.8601, 0.7301], ["O", 0.4802, 0.9782, 0.8519], ["Si", 0.7433, 0.3584, 0.5675], ["Si", 0.0619, 0.8322, 0.6585], ["Si", 0.575, 0.9872, 0.7569], ["O", 0.6352, 0.7855, 0.9191], ["O", 0.9349, 0.1038, 0.6305], ["O", 0.1459, 0.4872, 0.4916], ["O", 0.0391, 0.8736, 0.8069], ["O", 0.0835, 0.8021, 0.6109], ["O", 0.02, 0.5964, 0.83], ["O", 0.9536, 0.6309, 0.484], ["Si", 0.832, 0.7175, 0.4893], ["O", 0.493, 0.4713, 0.4543], ["O", 0.8242, 0.2769, 0.4512], ["O", 0.3342, 0.4831, 0.9622], ["O", 0.3943, 0.2394, 0.5706], ["O", 0.16, 0.0905, 0.9838], ["Si", 0.9965, 0.1332, 0.844], ["Si", 0.6165, 0.9281, 0.8418], ["O", 0.8544, 0.8966, 0.7547], ["O", 0.2823, 0.4145, 0.6045], ["O", 0.1226, 0.9699, 0.658], ["O", 0.0113, 0.274, 0.7468], ["O", 0.3199, 0.1409, 0.8275], ["Si", 0.8809, 0.7813, 0.7247], ["O", 0.6234, 0.1328, 0.9854], ["O", 0.6803, 0.5735, 0.882], ["Si", 0.6078, 0.9478, 0.5724], ["Si", 0.0193, 0.5823, 0.7808], ["Si", 0.0828, 0.1082, 0.643], ["O", 0.4485, 0.6528, 0.8866], ["O", 0.5036, 0.6576, 0.5121], ["O", 0.0135, 0.956, 0.462], ["O", 0.3685, 0.5682, 0.8176], ["O", 0.7919, 0.4848, 0.5887], ["Si", 0.6193, 0.692, 0.5405], ["Si", 0.1573, 0.3382, 0.4965], ["O", 0.2515, 0.2904, 0.4613], ["Si", 0.2937, 0.4925, 0.7824], ["O", 0.7693, 0.5571, 0.9581], ["Si", 0.0724, 0.5621, 0.671], ["O", 0.9141, 0.196, 0.8783], ["O", 0.9296, 0.8412, 0.6817], ["O", 0.1256, 0.1231, 0.4217], ["O", 0.7359, 0.6358, 0.5156], ["Si", 0.4898, 0.4663, 0.7116], ["O", 0.6565, 0.1147, 0.4548], ["O", 0.9085, 0.0727, 0.8096], ["O", 0.651, 0.836, 0.5434], ["O", 0.6321, 0.6119, 0.4143], ["O", 0.1377, 0.668, 0.4186], ["O", 0.37, 0.652, 0.6209], ["O", 0.46, 0.9989, 0.4666], ["O", 0.7103, 0.0111, 0.6029], ["O", 0.801, 0.3726, 0.9115], ["O", 0.4363, 0.2681, 0.9571], ["O", 0.1634, 0.5545, 0.7687], ["O", 0.8694, 0.8283, 0.8984], ["O", 0.433, 0.9977, 0.7737], ["O", 0.7696, 0.2447, 0.5966], ["O", 0.3946, 0.4423, 0.5226], ["Si", 0.1267, 0.9017, 0.8458], ["O", 0.6584, 0.9727, 0.7976], ["Si", 0.5002, 0.7314, 0.6176], ["O", 0.372, 0.8795, 0.9896], ["O", 0.7658, 0.9581, 0.9571], ["O", 0.4992, 0.8757, 0.5994], ["Si", 0.9964, 0.7671, 0.9125], ["O", 0.2675, 0.3684, 0.8074], ["O", 0.7861, 0.7611, 0.4455], ["O", 0.5989, 0.3696, 0.5567], ["O", 0.9931, 0.5585, 0.6293], ["O", 0.6247, 0.1142, 0.7358], ["O", 0.9906, 0.6198, 0.9082], ["O", 0.4427, 0.4694, 0.6648], ["Si", 0.9476, 0.9653, 0.5061], ["O", 0.2272, 0.1855, 0.7558], ["Si", 0.2556, 0.2799, 0.5847], ["O", 0.0318, 0.4038, 0.8849], ["O", 0.184, 0.2966, 0.5421], ["Si", 0.0332, 0.7912, 0.5659], ["O", 0.972, 0.6936, 0.7515], ["O", 0.3763, 0.4602, 0.7434], ["O", 0.5826, 0.6699, 0.9922], ["O", 0.2655, 0.9053, 0.8285], ["Si", 0.4321, 0.4029, 0.9353], ["O", 0.8555, 0.8509, 0.5086], ["O", 0.3206, 0.6305, 0.4674], ["O", 0.091, 0.2259, 0.8227], ["Si", 0.9369, 0.3122, 0.9076], ["O", 0.33, 0.8427, 0.4257], ["O", 0.7569, 0.7096, 0.7131], ["O", 0.1374, 0.6184, 0.9881], ["O", 0.795, 0.3167, 0.723], ["O", 0.1181, 0.705, 0.5358], ["O", 0.9194, 0.4728, 0.7735], ["O", 0.569, 0.3389, 0.7123], ["Si", 0.2269, 0.2289, 0.8032], ["Si", 0.7435, 0.8892, 0.9146], ["Si", 0.9185, 0.5623, 0.5875], ["Si", 0.6102, 0.7292, 0.7079], ["O", 0.577, 0.0498, 0.5366], ["O", 0.7159, 0.1659, 0.6673], ["O", 0.9069, 0.7073, 0.573], ["O", 0.047, 0.0323, 0.7443], ["O", 0.7033, 0.98, 0.878], ["O", 0.5653, 0.7425, 0.6612], ["O", 0.4948, 0.2328, 0.4977], ["O", 0.9877, 0.4746, 0.6998], ["O", 0.1077, 0.1884, 0.6834], ["O", 0.0265, 0.2794, 0.486], ["O", 0.6145, 0.7772, 0.8418], ["O", 0.1088, 0.7061, 0.6808], ["Si", 0.7845, 0.1266, 0.6253], ["Si", 0.3269, 0.5146, 0.6383], ["Si", 0.9605, 0.969, 0.7787], ["O", 0.8834, 0.0998, 0.5093], ["Si", 0.3548, 0.5512, 0.8667], ["Si", 0.8868, 0.2441, 0.4946], ["O", 0.0825, 0.0305, 0.8654]]}, "structure_after_r2scan": {"lattice_angstrom": [[10.88, 0.0, 0.0], [0.0, 10.88, 0.0], [0.0, 0.0, 32.917]], "sites_fractional": [["Si", 0.0344, 0.0114, 0.4137], ["Si", 0.2223, 0.2388, 0.4139], ["Si", 0.0373, 0.5529, 0.4079], ["Si", 0.2837, 0.7033, 0.4219], ["Si", 0.4378, 0.9558, 0.4183], ["Si", 0.7344, 0.2093, 0.4202], ["Si", 0.5334, 0.5078, 0.4064], ["Si", 0.726, 0.7236, 0.4031], ["Si", 0.1214, 0.3817, 0.3722], ["Si", 0.3679, 0.1217, 0.3761], ["Si", 0.1244, 0.8745, 0.3683], ["Si", 0.3833, 0.6102, 0.3685], ["Si", 0.6329, 0.3502, 0.374], ["Si", 0.872, 0.1073, 0.3762], ["Si", 0.6058, 0.877, 0.3751], ["Si", 0.8766, 0.6242, 0.3665], ["Si", 0.9928, 0.2473, 0.333], ["Si", 0.25, 0.0013, 0.3302], ["Si", 0.0006, 0.7525, 0.3283], ["Si", 0.2485, 0.4955, 0.3292], ["Si", 0.4963, 0.2423, 0.3321], ["Si", 0.7432, 0.9944, 0.3324], ["Si", 0.4974, 0.7495, 0.3298], ["Si", 0.7488, 0.4887, 0.3307], ["Si", 0.125, 0.125, 0.2892], ["Si", 0.375, 0.375, 0.2892], ["Si", 0.125, 0.625, 0.2892], ["Si", 0.375, 0.875, 0.2892], ["Si", 0.625, 0.125, 0.2892], ["Si", 0.875, 0.375, 0.2892], ["Si", 0.625, 0.625, 0.2892], ["Si", 0.875, 0.875, 0.2892], ["Si", 0.0, 0.0, 0.2479], ["Si", 0.25, 0.25, 0.2479], ["Si", 0.0, 0.5, 0.2479], ["Si", 0.25, 0.75, 0.2479], ["Si", 0.5, 0.0, 0.2479], ["Si", 0.75, 0.25, 0.2479], ["Si", 0.5, 0.5, 0.2479], ["Si", 0.75, 0.75, 0.2479], ["Si", 0.125, 0.375, 0.2066], ["Si", 0.375, 0.125, 0.2066], ["Si", 0.125, 0.875, 0.2066], ["Si", 0.375, 0.625, 0.2066], ["Si", 0.625, 0.375, 0.2066], ["Si", 0.875, 0.125, 0.2066], ["Si", 0.625, 0.875, 0.2066], ["Si", 0.875, 0.625, 0.2066], ["Si", 0.0, 0.25, 0.1653], ["Si", 0.25, 0.0, 0.1653], ["Si", 0.0, 0.75, 0.1653], ["Si", 0.25, 0.5, 0.1653], ["Si", 0.5, 0.25, 0.1653], ["Si", 0.75, 0.0, 0.1653], ["Si", 0.5, 0.75, 0.1653], ["Si", 0.75, 0.5, 0.1653], ["Si", 0.125, 0.125, 0.1239], ["Si", 0.375, 0.375, 0.1239], ["Si", 0.125, 0.625, 0.1239], ["Si", 0.375, 0.875, 0.1239], ["Si", 0.625, 0.125, 0.1239], ["Si", 0.875, 0.375, 0.1239], ["Si", 0.625, 0.625, 0.1239], ["Si", 0.875, 0.875, 0.1239], ["Si", 0.9952, 0.0016, 0.0814], ["Si", 0.25, 0.2528, 0.0821], ["Si", 0.998, 0.4959, 0.0786], ["Si", 0.2461, 0.7527, 0.0865], ["Si", 0.4987, 0.005, 0.0852], ["Si", 0.7531, 0.2573, 0.0777], ["Si", 0.499, 0.4999, 0.0827], ["Si", 0.7508, 0.7572, 0.0827], ["Si", 0.1335, 0.3679, 0.0352], ["Si", 0.3812, 0.1293, 0.0433], ["Si", 0.1277, 0.8731, 0.0444], ["Si", 0.369, 0.6325, 0.0467], ["Si", 0.6212, 0.3905, 0.0355], ["Si", 0.8842, 0.1269, 0.0345], ["Si", 0.6255, 0.8918, 0.0437], ["Si", 0.8735, 0.6377, 0.0392], ["Si", 0.0542, 0.2031, 0.9923], ["Si", 0.2641, 0.9902, 0.0067], ["Si", 0.0399, 0.7283, 0.0011], ["Si", 0.2475, 0.5247, 0.0011], ["Si", 0.5132, 0.2331, 0.9985], ["Si", 0.7213, 0.0302, 0.9984], ["Si", 0.4773, 0.7788, 0.0102], ["Si", 0.6967, 0.5766, 0.0015], ["O", 0.5581, 0.6003, 0.7198], ["Si", 0.9223, 0.3919, 0.7323], ["Si", 0.0666, 0.5496, 0.873], ["O", 0.5761, 0.4417, 0.9361], ["Si", 0.065, 0.5894, 0.517], ["Si", 0.6764, 0.2363, 0.708], ["Si", 0.3726, 0.0047, 0.8166], ["O", 0.0055, 0.5081, 0.5533], ["O", 0.2122, 0.5756, 0.8772], ["O", 0.1763, 0.1848, 0.6093], ["O", 0.9995, 0.2645, 0.9498], ["O", 0.1081, 0.8123, 0.8817], ["Si", 0.4731, 0.3268, 0.5356], ["O", 0.5858, 0.6564, 0.5834], ["O", 0.0345, 0.9369, 0.5436], ["O", 0.8242, 0.3362, 0.5268], ["Si", 0.5498, 0.1032, 0.4878], ["O", 0.207, 0.5161, 0.665], ["Si", 0.7089, 0.4873, 0.9198], ["O", 0.0137, 0.8049, 0.9591], ["O", 0.3904, 0.4223, 0.8878], ["Si", 0.5935, 0.6965, 0.8807], ["Si", 0.0944, 0.1731, 0.73], ["Si", 0.4236, 0.5548, 0.487], ["O", 0.5793, 0.8633, 0.7273], ["O", 0.4785, 0.9772, 0.8494], ["Si", 0.7449, 0.3664, 0.5666], ["Si", 0.063, 0.8409, 0.6579], ["Si", 0.5749, 0.9894, 0.7548], ["O", 0.6357, 0.7881, 0.9177], ["O", 0.9354, 0.1076, 0.6277], ["O", 0.1546, 0.4946, 0.4944], ["O", 0.0374, 0.8802, 0.8054], ["O", 0.0811, 0.8136, 0.6103], ["O", 0.021, 0.5988, 0.8287], ["O", 0.961, 0.6431, 0.4862], ["Si", 0.8369, 0.726, 0.4889], ["O", 0.4851, 0.4714, 0.4517], ["O", 0.8195, 0.2881, 0.4512], ["O", 0.3365, 0.4897, 0.962], ["O", 0.3967, 0.2474, 0.5697], ["O", 0.1601, 0.0926, 0.9838], ["Si", 0.9972, 0.1388, 0.8431], ["Si", 0.616, 0.929, 0.8401], ["O", 0.8517, 0.9001, 0.7543], ["O", 0.2799, 0.4223, 0.6015], ["O", 0.1241, 0.9786, 0.6577], ["O", 0.0114, 0.2833, 0.7463], ["O", 0.3209, 0.1414, 0.8245], ["Si", 0.8819, 0.7864, 0.7241], ["O", 0.6214, 0.136, 0.9847], ["O", 0.6824, 0.5757, 0.8809], ["Si", 0.6079, 0.9539, 0.5696], ["Si", 0.0196, 0.5862, 0.7797], ["Si", 0.0822, 0.1151, 0.6414], ["O", 0.4503, 0.6552, 0.8849], ["O", 0.5067, 0.6593, 0.5083], ["O", 0.0145, 0.9569, 0.4598], ["O", 0.3674, 0.5694, 0.8166], ["O", 0.7917, 0.494, 0.5875], ["Si", 0.6191, 0.6968, 0.5372], ["Si", 0.1598, 0.3452, 0.4949], ["O", 0.2522, 0.298, 0.4593], ["Si", 0.2946, 0.495, 0.7808], ["O", 0.7653, 0.563, 0.9575], ["Si", 0.0715, 0.5715, 0.6697], ["O", 0.9172, 0.2031, 0.8774], ["O", 0.9316, 0.8487, 0.6817], ["O", 0.1265, 0.1265, 0.4223], ["O", 0.7398, 0.6428, 0.5145], ["Si", 0.4899, 0.4701, 0.7089], ["O", 0.6558, 0.1216, 0.4525], ["O", 0.9063, 0.0786, 0.8092], ["O", 0.6464, 0.8419, 0.5402], ["O", 0.6323, 0.6154, 0.4171], ["O", 0.1327, 0.6722, 0.417], ["O", 0.3714, 0.6582, 0.6191], ["O", 0.4601, 0.0049, 0.4654], ["O", 0.7114, 0.0175, 0.6002], ["O", 0.8056, 0.3785, 0.9115], ["O", 0.4336, 0.2717, 0.9573], ["O", 0.1629, 0.5549, 0.7671], ["O", 0.8698, 0.8355, 0.8976], ["O", 0.4323, 0.9972, 0.7711], ["O", 0.7678, 0.2548, 0.5972], ["O", 0.3953, 0.4489, 0.5213], ["Si", 0.1257, 0.906, 0.8443], ["O", 0.6566, 0.9746, 0.7957], ["Si", 0.502, 0.7369, 0.6149], ["O", 0.3714, 0.8816, 0.9896], ["O", 0.762, 0.9637, 0.9559], ["O", 0.5009, 0.8816, 0.5975], ["Si", 0.9959, 0.7722, 0.9117], ["O", 0.2714, 0.3684, 0.8044], ["O", 0.7931, 0.7651, 0.4445], ["O", 0.601, 0.3761, 0.555], ["O", 0.9857, 0.5731, 0.6297], ["O", 0.6236, 0.1181, 0.7342], ["O", 0.9889, 0.6252, 0.9065], ["O", 0.4396, 0.4722, 0.6626], ["Si", 0.9502, 0.9723, 0.5037], ["O", 0.2247, 0.1868, 0.7533], ["Si", 0.2563, 0.2854, 0.5826], ["O", 0.0362, 0.4083, 0.8846], ["O", 0.1855, 0.294, 0.5397], ["Si", 0.0356, 0.8005, 0.5647], ["O", 0.9743, 0.6991, 0.7505], ["O", 0.3783, 0.4675, 0.7415], ["O", 0.5799, 0.6716, 0.992], ["O", 0.2632, 0.9071, 0.8257], ["Si", 0.4314, 0.406, 0.9352], ["O", 0.854, 0.8614, 0.508], ["O", 0.3187, 0.6378, 0.4652], ["O", 0.0924, 0.2291, 0.8207], ["Si", 0.9408, 0.3171, 0.9077], ["O", 0.3324, 0.8474, 0.4254], ["O", 0.7596, 0.7138, 0.711], ["O", 0.1371, 0.6196, 0.9871], ["O", 0.7952, 0.321, 0.7212], ["O", 0.1262, 0.7113, 0.5378], ["O", 0.9159, 0.4804, 0.7717], ["O", 0.5694, 0.3424, 0.7094], ["Si", 0.2275, 0.23, 0.8008], ["Si", 0.7422, 0.8939, 0.9135], ["Si", 0.9174, 0.5732, 0.5867], ["Si", 0.6132, 0.7326, 0.7049], ["O", 0.5779, 0.0572, 0.5346], ["O", 0.7195, 0.1657, 0.6663], ["O", 0.908, 0.7177, 0.5717], ["O", 0.0386, 0.0406, 0.7428], ["O", 0.7013, 0.9824, 0.8762], ["O", 0.5704, 0.7457, 0.6582], ["O", 0.4953, 0.2394, 0.4964], ["O", 0.9893, 0.4814, 0.6987], ["O", 0.0996, 0.1964, 0.6819], ["O", 0.0265, 0.2946, 0.4834], ["O", 0.6163, 0.7783, 0.8401], ["O", 0.1118, 0.7149, 0.6799], ["Si", 0.7849, 0.1318, 0.6232], ["Si", 0.3257, 0.5209, 0.6356], ["Si", 0.9567, 0.9754, 0.778], ["O", 0.8901, 0.1087, 0.5069], ["Si", 0.3549, 0.554, 0.866], ["Si", 0.8893, 0.2536, 0.493], ["O", 0.0838, 0.0356, 0.8638]]}, "definitions": "The barrier for holes is the channel's valence edge less the insulator's, and that for electrons is the insulator's conduction edge less the channel's. By our own rule, the glass's valence edge passes over one filled level for every 20 anions, which in oxides usually puts it 0.2 to 0.7 eV under the highest, and with nitrogen can put it further. Its conduction edge passes over up to as many empty levels that are spread over fewer than ten atoms.", "notes_on_the_results": {"why_null": "The main method's barriers for holes are left null, as their mean misses the measurements on this pair by over 1 eV. So are any other method's that miss by as much, and any estimate that is made from them."}, "run_times": ["r²SCAN and HSE06 on the channel's crystal in our DFT code (8 atoms): 26 s on 16 vCPUs (Intel Xeon).", "melt, quench and vibrations of the glass with PET-MAD, 6 runs (117 atoms): 2,438 to 2,602 s each on 4 vCPUs (AMD EPYC).", "r²SCAN relaxation of the glass in our DFT code, 6 runs (117 atoms): 114 to 294 s each on 16 vCPUs (AMD EPYC, Intel Xeon).", "levels of the glass in our DFT code, once with HSE06 and twice with dielectric-dependent PBE0, 6 runs (117 atoms): 205 to 374 s each on 16 vCPUs (AMD EPYC, Intel Xeon).", "melt and quench of the insulator on the channel with PET-MAD, 10 runs (233 atoms): 681 to 1,278 s each on 16 vCPUs (AMD EPYC, Intel Xeon).", "r²SCAN relaxation of the stack in our DFT code, 10 runs (233 atoms): 61 to 306 s each on 16 vCPUs (AMD EPYC, Intel Xeon)."]}